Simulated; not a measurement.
{"formula": "CsCdAsSe3", "space_group": "P2_1/c", "property": "doping limits", "method": {"name": "r²SCAN+rVV10 supercells of the charged native defects, at one k-point, corrected for their size, and set against HSE06's band edges", "program": "VASP 6.6.1, with our DFT code for the band edges and the permittivity, and pydefect 0.10.1 for the correction", "known_error": "Where two crystals' limits differed by 0.75 eV or more, the one with the lower value had reached the higher measured carrier density in 26 of 26 p-type pairs, mostly against three oxides, and 36 of 47 n-type ones, and in wide gaps the limits can be too hopeful by 0.7 eV or more."}, "notes": ["A limit is the Fermi level at which the first of these native defects costs nothing, and says nothing of whether a dopant dissolves or is shallow.", "The remaining notes are on the crystal's structure and ground state.", "The gap in r²SCAN+rVV10 is typically 20 to 30% too narrow, by our tests."], "caution": "Some of these results are doubtful; see the notes after them.", "values": {"host_band_gap_eV": 2.83, "p_type_limit_above_valence_band_eV": null, "n_type_limit_below_conduction_band_eV": 0.85, "growth_for_these_limits": "the best for each doping"}, "structure": {"cell": {"a": 10.377, "b": 6.886, "c": 14.674, "beta": 132.18}, "sites": [["Cs", "4e", 0.1169, 0.207, 0.1818], ["Cd", "4e", 0.4818, 0.1714, 0.1425], ["As", "4e", 0.4027, 0.6441, 0.0321], ["Se", "4e", 0.2085, 0.1148, 0.4719], ["Se", "4e", 0.2535, 0.6848, 0.3446], ["Se", "4e", 0.3387, 0.6533, 0.6341]], "relaxed_in": "r²SCAN+rVV10", "starting_structure": "a measured one from the Crystallography Open Database"}, "ground_state": {"method": "r²SCAN+rVV10", "program": "our DFT code", "energy_above_hull_meV_per_atom": 0, "magnetic_order": "none"}, "notes_on_the_results": {"notes": ["The limits are from vacancies of Cs, Cd, As and Se; the vacancy of a whole AsSe₃ ion; interstitial Cs, Cd, As and Se; the antisites Se on Cs, Se on Cd, Se on As, Cs on Se, Cd on Se, Cd on Cs, As on Cd, Cs on Cd, Cs on As, Cd on As and As on Se. Net charges are in brackets, with any spin. With its electrons paired, each is taken at its usual charges, or, if it has none, at growing charges of both signs, up to one that is too great for it, and beyond 4 only as far as its ions' full charges lead. Unpaired electrons are tried where one of those states has a level for them. A listed state needn't be the defect's stable one anywhere in the gap, and at a high charge may include carriers that the host traps beside it. No molecular ion was calculated as an interstitial. The supercell has 48 atoms, and its images lie 12.5 Å apart. There, at one mean-value k-point, away from Γ, VASP relaxed 108 defect structures with PBEsol, and then, with r²SCAN+rVV10, each defect's best at each charge that it held. A relaxation stops, often at its first step in the second functional, once it is predicted to gain under 4 meV more in the first or 8 meV in the second, and that gain is counted. One that runs out of steps may have up to 50 meV left. The size correction (after Kumagai and Oba) uses a static permittivity of 6.5 to 10.5 by axis.", "Aligned by the mean electrostatic potential, HSE06's valence-band top lies 0.26 eV below r²SCAN+rVV10's, and its conduction-band bottom 0.25 eV above r²SCAN+rVV10's, whose gap is 2.32 eV with the supercell's settings. The chemical potentials are bounded by the crystal's competing phases, calculated in our DFT code with r²SCAN+rVV10 at 0 K. Any lower form of its own formula is ignored.", "p-type limit: not settled, since the whole cell rearranged around interstitial As (5+), one form of interstitial As (3+), one form of Cs on Se (3+) and one form of Cs on Se (2+, spin 1/2), which might pin first. The structures that did settle put it at 0.06 eV or more, counted from the valence-band top into the gap. With the Fermi level at that value, Se on As (+) and As on Cd (2+, spin 1/2) cost nothing. This is with chemical potentials, counted from the elements at 0 K, of −2.55 eV for Cs, −1.40 eV for Cd, −0.44 eV for As and −0.05 eV for Se, in equilibrium with solid CdSe from the Materials Project and solid Cs₃AsSe₄ from the Materials Project.", "In that growth, with the Fermi level at the valence-band top, the formation energies, in the order in which the donors would pin it, are −0.06 eV for Se on As (+), −0.12 eV for As on Cd (2+, spin 1/2), −0.05 eV for As on Cd (+), −0.12 eV for As on Cd (3+), 0.13 eV for interstitial Cd (2+), 0.18 eV for the Se vacancy (2+), 0.11 eV for interstitial Cs (+), 0.30 eV for Se on Cd (2+), 0.64 eV for Cs on Se (3+), 0.45 eV for interstitial As (2+, spin 1/2), 0.68 eV for interstitial As (3+), 1.12 eV for the AsSe₃ vacancy (3+), 0.93 eV for Cs on Se (2+, spin 1/2), 0.58 eV for Se on Cd (+, spin 1/2), 1.23 eV for Cd on Se (2+), 0.66 eV for Se on Cs (+), 0.75 eV for the Se vacancy (+, spin 1/2), 0.76 eV for Cd on Cs (+), 1.32 eV for Cs on Se (+), 1.41 eV for interstitial Cd (+, spin 1/2) and 2.25 eV for Cd on Se (+, spin 1/2). Where a defect costs more at a greater charge, by these energies it never takes that charge with the Fermi level in the gap. For Cd on Se (4+) there is only a rough estimate from PBEsol, by which it would pin the Fermi level later. Se on As (+) has 3 Se at 2.33 to 2.39 Å, where As had 3 Se at 2.37 to 2.44 Å.", "n-type limit: 0.85 eV, counted from the conduction-band bottom into the gap. With the Fermi level there, the Cd vacancy (2−) costs nothing. This is in the growth that favours n-type doping most, with chemical potentials, counted from the elements at 0 K, of −2.38 eV for Cs, −1.10 eV for Cd, 0.00 eV for As and −0.35 eV for Se, in equilibrium with elemental As, solid CdSe from the Materials Project and solid Cs₂Cd₃Se₄ (structure by analogy). The limit depends on how stable solid Cs₂Cd₃Se₄ really is, for which only a predicted structure was used.", "In that growth, with the Fermi level at the conduction-band bottom, the formation energies, in the order in which the acceptors would pin it, are −1.69 eV for the Cd vacancy (2−), −0.54 eV for the Cs vacancy (−), −0.45 eV for As on Se (−), −0.28 eV for Cs on Cd (−), −0.26 eV for Cd on As (−), −0.51 eV for interstitial Se (2−), −0.75 eV for Se on Cs (3−), −0.74 eV for the As vacancy (3−), −0.28 eV for the Se vacancy (2−), −0.16 eV for the As vacancy (2−, spin 1/2), −0.11 eV for Se on Cs (2−, spin 1/2), 0.06 eV for the Cd vacancy (−, spin 1/2), 0.28 eV for Cs on As (2−), 0.51 eV for interstitial Se (−, spin 1/2), 0.52 eV for Se on Cs (−), 2.30 eV for Cd on Se (2−) and 2.51 eV for Cd on Se (−, spin 1/2). For Cs on Se (−), Cs on Se (3−), Cs on As (−), a lower form of Cd on Se (2−) and Cd on Se (4−) there is only a rough estimate from PBEsol, by which each would pin the Fermi level later. Around the Cd vacancy (2−), its 4 nearest Se (at first 2.63 to 2.73 Å away) move by up to 0.3 Å outwards and 0.3 Å inwards.", "HSE06 often falls short in a gap this wide. DD-RSH-CAM, a hybrid whose exact exchange follows the crystal's screening in r²SCAN, puts the band edges 3.5 eV apart, by our DFT code and without spin–orbit coupling. With its edges in place of HSE06's, the same defects would give an n-type limit of 1.19 eV. In our tests on four oxides and nitrides, published n-type limits lay within about 0.2 eV of DD-RSH-CAM's, and three p-type ones between the two hybrids'.", "Se on Cs (3+), Se on Cd (4+) and Se on Cd (3+) are left out, since each doesn't hold that charge here, and takes electrons from the valence band or from distant atoms. The Se vacancy (−) is left out, since it doesn't hold that charge here, and gives electrons to the conduction band or to distant atoms. Whether a defect holds a charge was tested only in PBEsol or r²SCAN, so a state that is left out might be held with the Fermi level between r²SCAN's band edge and HSE06's."]}, "run_times": {"this_property": ["Our DFT code, r²SCAN single point (24 atoms, 18 k-points): 27 s on 4 vCPUs (AMD EPYC).", "Our DFT code, r²SCAN single point (24 atoms, 54 k-points): 19 s on 16 vCPUs (AMD EPYC).", "Our DFT code, r²SCAN single point with band energies, 4 runs (24 atoms): from 15 s (45 k-points, bands at 4 k-points) to 35 s (18 k-points, bands at 58 k-points) on 16 vCPUs, summing to 1.7 min.", "Our DFT code, HSE06 single point with band energies (24 atoms, 18 k-points, bands at 3 k-points): 6.3 min on 32 vCPUs (Intel Xeon).", "Our DFT code, r²SCAN DFPT Γ-point phonons, permittivity and Born charges with their ground state (24 atoms, 24 k-points, further k-points of its own for the field's response): 8.0 min on 16 vCPUs (Intel Xeon).", "pydefect, finite-size charge corrections, 146 runs: 2 to 4 s each on 4 vCPUs, summing to 5.3 min.", "Our DFT code, r²SCAN DFPT permittivity and Born charges with their ground state (24 atoms, 24 k-points, further k-points of its own for the field's response): 3.8 min on 16 vCPUs (Intel Xeon).", "Our DFT code, RPA@r²SCAN dielectric matrix at one q-point with its ground state (24 atoms, 2 k-points, 3,241 empty bands, 100 eV screening cutoff): 7.0 min on 16 vCPUs (Intel Xeon).", "Our DFT code, DD-RSH-CAM single point (24 atoms, 18 k-points): 7.8 min on 32 vCPUs (Intel Xeon).", "Our DFT code, DD-RSH-CAM's screened stand-in single point with band energies (24 atoms, 18 k-points, bands at 3 k-points): 16 min on 32 vCPUs (Intel Xeon).", "Its runs, timed or not, include those on the perfect crystal, and any on an element, but not those behind its hull of competing phases."]}}